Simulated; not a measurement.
{"formula": "Pb5MnSb2O11", "space_group": "Cmcm", "property": "relaxed structure and formation energy", "method": {"name": "r²SCAN+U (U = 1.7 eV on Mn)", "program": "dft", "known_error": "On oxides and halides with a U in our tests, it missed measured formation enthalpies by 0.03 eV per atom and volumes by 1% on average. Its competing phases and elements may have used any of our builds. Put on one zero, their energies agreed within 0.13 meV per atom in nine of ten, but about one magnetic run in fifty ended in another state."}, "notes": ["A learned potential took the relaxation's first steps, and DFT finished it. No distortion of lower symmetry was looked for, except any that an order of spins or orbitals brings, so the crystal may be unstable against one.", "The values with spin–orbit coupling rest on a further run, with no atom moved and the spins started along c. All the others leave it out. In our tests on four compounds of Pb, formation energies lay 0.12 eV per atom below measured enthalpies on average without the coupling, and 0.03 below with it.", "The hull is built from a list of measured and predicted phases of these elements, in the same method. Most of those were relaxed by a learned potential and then loosely by DFT, which in a few left the potential's cell as it was.", "The energies of the metals with a U, and of O₂, F₂ and Cl₂, each have a shift that is fitted to measured formation enthalpies.", "A label such as Pb1 counts that element's sites, in the structure's order.", "The formation energy is relative to fcc Pb, Mn's fitted energy, rhombohedral Sb and O₂'s fitted energy.", "Our list of phases has no other structure of this formula, so none was compared.", "In our tests on oxides of divalent Mn or Ni, the gap in r²SCAN with a U was mostly too narrow, by up to 1.8 eV.", "r²SCAN+U can choose the wrong magnetic order, or give one to a crystal that really has none."], "values": {"formation_energy_eV_per_atom": -1.576, "energy_above_hull_meV_per_atom": 0, "band_gap_eV": 1.6, "gap_is_direct": false, "least_direct_gap_eV": 1.63, "density_g_per_cm3": 8.67, "volume_Å3_per_atom": 15.23, "magnetic_order": "antiferromagnetic", "kind_of_order_is_decided_in_this_method": true, "net_moment_μB_per_formula_unit": 0.0, "formation_energy_with_spin_orbit_eV_per_atom": -1.496, "band_gap_with_spin_orbit_eV": 1.51, "dimensions_of_bonding": 3, "is_polar": false, "nearest_neighbours_Å": {"Sb–O": 1.96, "Mn–O": 2.24, "Pb–O": 2.31}, "neighbours": {"Pb1": "5 O (1 at 2.31 and 4 at 2.46 Å)", "Pb2": "6 O (5 at 2.38 to 2.53 and 1 at 2.87 Å)", "Pb3": "5 O (2 at 2.40 and 3 at 2.50 Å)", "Mn": "7 O (4 at 2.24, 2 at 2.32 and 1 at 2.51 Å)", "Sb": "6 O (2 at 1.96, 2 at 1.99 and 2 at 2.07 Å) [SbO₆ octahedron, angles 79 to 98°]", "O1": "5 Pb (1 at 2.31, 2 at 2.49 and 2 at 2.50 Å) and 1 Mn at 2.51 Å", "O2": "2 Sb at 2.07 Å (101° apart), 1 Mn at 2.32 Å and 1 Pb at 2.87 Å", "O3": "1 Sb at 1.99 Å, 1 Mn at 2.24 Å and 2 Pb at 2.38 and 2.50 Å", "O4": "1 Sb at 1.96 Å and 3 Pb (1 at 2.40, 1 at 2.46 and 1 at 2.53 Å)"}, "shortest_distances_of_other_pairs_Å": {"Sb–Sb": 3.19, "Mn–Sb": 3.31, "Pb–Mn": 3.37, "Pb–Pb": 3.52, "Pb–Sb": 3.61}, "lowest_mixture_of_other_formulas": [{"formula": "Pb4MnSb3O13", "space_group": "Cm", "share_of_atoms": 0.603, "formation_energy_eV_per_atom": -1.649, "structure_is_by_analogy": true}, {"formula": "PbO", "space_group": "P4/nmm", "share_of_atoms": 0.297, "formation_energy_eV_per_atom": -1.322, "structure_is_from": "the Materials Project"}, {"formula": "MnSb2O4", "space_group": "P4_2/mbc", "share_of_atoms": 0.067, "formation_energy_eV_per_atom": -1.671, "structure_is_from": "the Materials Project"}, {"formula": "Mn3O4", "space_group": "I4_1/amd", "share_of_atoms": 0.034, "formation_energy_eV_per_atom": -2.061}], "energy_above_that_mixture_meV_per_atom": -8}, "measured": ["Measured at an unlisted temperature: a = 9.063 Å, b = 11.482 Å and c = 10.940 Å (Abakumov et al., Journal of Solid State Chemistry 177, 2855, 2004; COD 1532539). The relaxed volume is 1.7% larger. In the measured cell, the relaxed fractional coordinates put every atom within 0.07 Å of its measured place.", "Measured: volume 14.98 Å³/atom (diffraction)."], "structure": {"cell": {"a": 9.113, "b": 11.569, "c": 10.98}, "sites": [["Pb", "4c", 0, 0.0015, 0.25], ["Pb", "8f", 0, 0.221, 0.0242], ["Pb", "8g", 0.2261, 0.7178, 0.25], ["Mn", "4c", 0, 0.4182, 0.25], ["Sb", "8e", 0.3251, 0, 0], ["O", "4c", 0, 0.201, 0.25], ["O", "8f", 0, 0.4387, 0.6016], ["O", "16h", 0.1611, 0.3622, 0.1081], ["O", "16h", 0.1844, 0.0774, 0.1074]], "relaxed_in": "r²SCAN+U (U = 1.7 eV on Mn)", "before_relaxation": {"source": "a measured one from the Crystallography Open Database", "space_group": "Cmcm", "cell": {"a": 9.063, "b": 11.482, "c": 10.94}, "sites": [["Pb", "4c", 0, 0.0004, 0.25], ["Pb", "8f", 0, 0.2192, 0.0228], ["Pb", "8g", 0.2233, 0.7171, 0.25], ["Mn", "4c", 0, 0.4159, 0.25], ["Sb", "8e", 0.3257, 0, 0], ["O", "4c", 0, 0.202, 0.25], ["O", "8f", 0, 0.4365, 0.5974], ["O", "16h", 0.167, 0.3599, 0.1082], ["O", "16h", 0.1839, 0.0729, 0.1116]]}}, "notes_on_the_results": {"notes": ["Through its 5 O, Pb1 shares faces with 4 Pb, and corners with 1 Mn and 4 Sb. Through its 6 O, Pb2 shares faces with 3 Pb and 1 Mn, edges with 2 Sb, and corners with 1 Pb (Pb–O–Pb 169°), 1 Mn and 2 Sb. Through its 5 O, Pb3 shares faces with 3 Pb and 1 Mn, and corners with 1 Pb (Pb–O–Pb 171°) and 4 Sb. Through its 7 O, Mn shares faces with 4 Pb, edges with 4 Sb, and corners with 3 Pb. Through its 6 O, Sb shares edges with 2 Pb, 2 Mn and 1 Sb, and corners with 8 Pb.", "The relaxed crystal is itself among the listed phases, one from the Materials Project, and the Materials Project or the COD lists a sample in its space group.", "Occupations of the d shells' natural orbitals, out of 1 for each spin, with U = 1.7 eV on Mn: Mn, majority 1.00 × 2, 0.99 × 3 and minority 0.08, 0.06, 0.05, 0.03, 0.02.", "The band gap is indirect, from the zone-boundary point k = (0.5, 0.5, 0.5) to Γ. The least direct gap lies at Γ. Here k is in the reciprocal axes of the conventional cell."]}, "run_times": {"relaxation_and_ground_state": ["The learned potential PET-OMat, first guess at the structure, which DFT may not use (38 atoms): 11 s on 4 vCPUs (Intel Xeon).", "r²SCAN+U single point, 16 runs (spin-polarised): from 13 s (38 atoms, 3×3×3 k-mesh, light settings) to 59 s (38 atoms, 72 k-points) on 16 vCPUs (AMD EPYC), summing to 6.3 min.", "r²SCAN+U relaxation (38 atoms, 18 k-points, spin-polarised, 6 steps): 34 s on 16 vCPUs (AMD EPYC).", "r²SCAN+U single point with band energies, 3 runs (38 atoms, spin-polarised): from 30 s (16 k-points, bands at 10 k-points) to 92 s (72 k-points, bands at 41 k-points) on 16 vCPUs (AMD EPYC), summing to 3.2 min.", "r²SCAN+U+SOC single point with band energies (38 atoms, 16 k-points, bands at 10 k-points): 81 s on 16 vCPUs (AMD EPYC).", "Together these used 3.1 vCPU-hours."]}}